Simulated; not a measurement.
{"formula": "LuCuOS", "space_group": "P4/nmm", "property": "Bader charges", "method": {"name": "r²SCAN, with Bader's analysis of the density", "program": "our DFT code", "known_error": "In our tests on over 100 crystals, our DFT code's and VASP's mean charges of an element differed by 0.01 e in the median, and by about 0.3 e at most, in perchlorates, where our DFT code's match a calculation with all the electrons."}, "notes": ["A Bader charge is not an oxidation state: in a salt it's usually smaller, and in an alloy it also counts how the atoms share the space.", "Our own script averages the atoms' charges, and gives any maximum of the density on a bond between two like atoms of a non-metal or metalloid to those atoms.", "The remaining notes are on the crystal's structure and ground state.", "r²SCAN puts Cu's and Ag's filled d levels too high, so such a compound's gap is typically 0.6 to 1.1 eV too narrow, and can close."], "structure": {"origin_choice": 2, "cell": {"a": 3.743, "c": 8.31}, "sites": [["Lu", "2c", 0.25, 0.25, 0.3662], ["Cu", "2a", 0.75, 0.25, 0], ["O", "2b", 0.75, 0.25, 0.5], ["S", "2c", 0.25, 0.25, 0.8208]], "relaxed_in": "r²SCAN", "starting_structure": "a calculated one from the Open Quantum Materials Database"}, "values": {"mean_charges_e": {"Lu": 2.14, "Cu": 0.42, "O": -1.39, "S": -1.17}, "mean_basin_volumes_Å3": {"Lu": 12.6, "Cu": 12.1, "O": 11.6, "S": 22.0}}, "ground_state": {"method": "r²SCAN", "program": "our DFT code", "energy_above_hull_meV_per_atom": 61, "magnetic_order": "none"}, "run_times": {"this_property": ["Our DFT code, r²SCAN single point with Bader charges (8 atoms, 294 k-points): 13 s on 4 vCPUs (Intel Xeon)."]}}